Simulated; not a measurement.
{"formula": "NdAlGe", "space_group": "I4_1md", "property": "relaxed structure and ground state", "method": {"name": "r²SCAN+D4", "program": "our DFT code", "in_general": "The crystal is relaxed with density functional theory in our DFT code, a plane-wave PAW code, using r²SCAN+D4, with spin. That is r²SCAN, a meta-GGA functional, with the D4 correction for dispersion forces. DFT starts from a learned potential's guess (PET-MAD or PET-OMat) where that lies near the starting structure, and from the starting structure too where the guess goes far. A few collinear magnetic orders are tried wherever a moment survives, and the relaxation keeps the starting symmetry unless such an order lowers it. All this is at 0 K, for perfectly ordered crystals, without zero-point energy, spin–orbit coupling or a Hubbard U. D4 adds an attraction between pairs of atoms, whose strength goes by their elements, their numbers of neighbours and their estimated charges, and a term for triples. For many elements the pairs' strength can change abruptly with the number of neighbours, which put steps of up to 40 meV per atom in the energies of their measured crystals as we scaled the cells. Such steps turned up with Be, Na, Mg, K, Ca, Cr, Mn, Fe, Co, Ni, Rb, Sr, Tc, Ru, Pd, In, Sn, Cs, Ba, Eu, Re, Os, Tl and Pb, though seldom with some of them. Smaller ones, of up to about 7 meV per atom, also turned up with some of the other elements, most often Mo and W.", "caveats": ["Holding 4f in the core leaves false steps in formation energy. Beyond La's own error against measurement, our sesquioxides in plain r²SCAN are bound too weakly by 0.4 eV for each Pr, 0.25 for Nd and 0.1 for Sm, and too strongly by up to 0.1 for Tb to Er and 0.2 for Tm.", "The steps are smaller in alloys. The energy above competing phases mostly cancels these steps. A frozen 4f shell overstates the lanthanides' contraction. In our r²SCAN tests against measured cells, insulators' volumes were typically 2% too large with Pr or Nd and 1 to 2% too small with Dy to Tm, against 0.5% too large with Y, La or Lu.", "Our PAW files hold the 4f electrons of Nd in the core, as those of a trivalent ion, so its 4f moments and levels are left out unless a method treats that shell by name."]}, "notes": ["Nd is calculated as trivalent, with its 4f electrons held in the core, so their moment and levels are left out. Its PAW file is pslibrary's, regenerated by Quantum ESPRESSO 7.5's atomic code with an added f projector that was set by agreement with VASP.", "Holding 4f in the core leaves false steps in formation energy. Beyond La's own error against measurement, our sesquioxides in plain r²SCAN are bound too weakly by 0.4 eV for each Pr, 0.25 for Nd and 0.1 for Sm, and too strongly by up to 0.1 for Tb to Er and 0.2 for Tm. Gd's and Lu's, with 4f in the valence, are 0.15 and 0.2 too weak on that scale. The steps are smaller in alloys. The energy above competing phases mostly cancels these steps. A frozen 4f shell overstates the lanthanides' contraction. In our r²SCAN tests against measured cells, insulators' volumes were typically 2% too large with Pr or Nd and 1 to 2% too small with Dy to Tm, against 0.5% too large with Y, La or Lu."], "structure": {"cell": {"a": 4.252, "c": 14.635}, "sites": [["Nd", "4a", 0, 0, 0], ["Al", "4a", 0, 0, 0.4159], ["Ge", "4a", 0, 0, 0.5821]], "relaxed_in": "r²SCAN+D4", "starting_structure": "a calculated one from the Materials Project", "before_relaxation": {"space_group": "I4_1md", "cell": {"a": 4.268, "c": 14.655}, "sites": [["Nd", "4a", 0, 0, 0], ["Al", "4a", 0, 0, 0.416], ["Ge", "4a", 0, 0, 0.5821]]}}, "values": {"volume_Å3_per_atom": 22.05, "density_g_per_cm3": 6.12, "formation_energy_eV_per_atom": -0.785, "band_gap_eV": 0.0, "magnetic_order_without_4f_moments": "none"}, "notes_on_the_results": {"notes": ["Relaxed NdAlGe: space group I4_1md, 6 atoms in the primitive cell, 22.05 Å³ per atom, 6.12 g/cm³", "Neighbours: Nd has 6 Al (2 at 3.23 and 4 at 3.25 Å) and 6 Ge (4 at 3.24 and 2 at 3.25 Å). Al has 3 Ge (1 at 2.43 and 2 at 2.45 Å) and 6 Nd (2 at 3.23 and 4 at 3.25 Å). Ge has 3 Al (1 at 2.43 and 2 at 2.45 Å) and 6 Nd (4 at 3.24 and 2 at 3.25 Å).", "Formation energy: −0.785 eV per atom, from double hcp Nd (space group P6_3/mmc), fcc Al (space group Fm-3m) and Ge (space group Fd-3m).", "Magnetism: no moments. No lower state came from starting with parallel spins. Nd's 4f moment is left out, since its 4f electrons are held in the core.", "Band gap (r²SCAN+D4): none, as the valence and conduction bands overlap, by at least 0.23 eV. The density of states at the Fermi level, averaged over about 0.1 eV, is 0.05 per eV per atom."]}, "run_times": {"this_calculation": ["Our DFT code, r²SCAN+D4 single point, 5 runs (6 atoms): from 6 s (243 k-points, light settings) to 11 s (64 k-points, spin-polarised) on 4 vCPUs (AMD EPYC), summing to 42 s.", "Our DFT code, r²SCAN+D4 relaxation, 2 runs (6 atoms): 8 s (147 k-points, 5 steps) and 16 s (288 k-points, 4 steps) on 4 vCPUs (AMD EPYC).", "Our DFT code, r²SCAN+D4 single point with band energies, 3 runs (6 atoms, 400 k-points): from 8 s (bands at 33 k-points) to 16 s (bands at 172 k-points) on 4 vCPUs (AMD EPYC), summing to 33 s.", "Our DFT code, r²SCAN+D4 single point with band energies (6 atoms, 400 k-points, bands at 547 k-points): 15 s on 16 vCPUs (AMD EPYC).", "Together these used 11 vCPU-minutes."]}}